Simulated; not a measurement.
{"formula": "Y3MnAl3Si2", "space_group": "P-62m", "property": "Bader charges", "method": {"name": "r²SCAN, with Bader's analysis of the density", "program": "our DFT code", "known_error": "In our tests on over 100 crystals, our DFT code's and VASP's mean charges of an element differed by 0.01 e in the median, and by about 0.3 e at most, in perchlorates, where our DFT code's match a calculation with all the electrons."}, "notes": ["A Bader charge is not an oxidation state: in a salt it's usually smaller, and in an alloy it also counts how the atoms share the space.", "Our own script averages the atoms' charges, and gives any maximum of the density on a bond between two like atoms of a non-metal or metalloid to those atoms.", "Electrons between the atoms, as in an electride, count as an atom's unless the density has a maximum there.", "The remaining notes are on the crystal's structure and ground state.", "r²SCAN can give a metal moments that are too large, or that the real one lacks, and can choose the wrong order."], "values": {"mean_charges_e": {"Y": 1.54, "Mn": -1.27, "Al": 0.44, "Si": -2.33}, "mean_basin_volumes_Å3": {"Y": 15.8, "Mn": 21.9, "Al": 15.5, "Si": 29.6}}, "structure": {"cell": {"a": 6.916, "c": 4.225}, "sites": [["Y", "3f", 0.4157, 0, 0], ["Mn", "1a", 0, 0, 0], ["Al", "3g", 0.7624, 0, 0.5], ["Si", "2d", "1/3", "2/3", 0.5]], "relaxed_in": "r²SCAN", "starting_structure": "a calculated one from the Alexandria database"}, "ground_state": {"method": "r²SCAN", "program": "our DFT code", "energy_above_hull_meV_per_atom": 0, "magnetic_order": "antiferromagnetic"}, "run_times": {"this_property": ["Our DFT code, r²SCAN single point with Bader charges (18 atoms, 294 k-points, spin-polarised): 31 s on 16 vCPUs (AMD EPYC)."]}}